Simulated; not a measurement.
{"formula": "NaV2Br8", "space_group": "C2/m", "property": "band gap", "method": {"name": "HSE06, without phonons or spin–orbit coupling", "program": "The DFT code, with its own PAW data", "known_error": "In our tests on 44 magnetic insulators of 3d metals, HSE06 missed the measured gap, mostly an edge of absorption, by 0.7 eV on average, and was usually too wide."}, "notes": ["HSE06 can hold up moments and open a false gap in a compound that is really a metal, as many with one d electron or a mixed valence are.", "The remaining notes are on the crystal's structure and ground state.", "r²SCAN+U+rVV10 can choose the wrong magnetic order, or give one to a crystal that really has none."], "caution": "The crystal's structure or ground state is in some doubt; see the notes after the results.", "structure": {"cell": {"a": 14.185, "b": 7.72, "c": 6.583, "beta": 94.1}, "sites": [["Na", "2a", 0, 0, 0], ["V", "4i", 0.1742, 0, 0.6268], ["Br", "4i", 0.1736, 0, 0.2716], ["Br", "4i", 0.3272, 0, 0.7732], ["Br", "8j", 0.0916, 0.2438, 0.7341]], "relaxed_in": "r²SCAN+U+rVV10 (U = 1 eV on V)", "starting_structure": "a calculated one from the Alexandria database"}, "values": {"band_gap_eV": 0.25, "gap_type": null, "least_direct_gap_eV": null, "sizes_of_the_largest_moments_within_atomic_spheres_μB": {"V": 1.75}}, "ground_state": {"method": "r²SCAN+U+rVV10", "program": "dft", "energy_above_hull_meV_per_atom": 109, "band_gap_eV": 0.0, "magnetic_order": "ferromagnetic"}, "notes_on_the_results": {"notes": ["By itself the majority spin has a gap of 0.25 eV, and the minority spin one of 3.20.", "The band edges were sought over the whole zone, but the least direct gap wasn't.", "HSE06's state is the lowest that the DFT code found in a search among other orbitals, spin states and valences, in the ground state's cell and magnetic order.", "It lies 1.4 meV per atom below the state that HSE06 reaches without a search, which has no gap.", "So the result hangs on a very small difference in energy.", "Atoms of V whose moments are alike in size in r²SCAN+U+rVV10, at about 1.48 μB, have from 1.26 to 1.75 μB in it.", "Its electrons have less symmetry than the structure, which wasn't relaxed in that state.", "A distortion would probably widen the gap.", "The search can miss a lower state, and doesn't try orders of the charges or orbitals that need a larger cell.", "The gap is from a k-mesh of 48 points, and changes by under 1% on one of 144.", "The remaining notes are on the crystal's structure and ground state.", "The crystal's relaxation moved far from the starting structure.", "The crystal comes out as a metal with its U, which suits insulators: a U favours moments, and an order of charges or orbitals that would open a gap can be missed."]}, "run_times": {"this_property": ["HSE06 single point (11 atoms, 48 k-points, spin-polarised): 36 s on 16 vCPUs (Intel Xeon).", "HSE06 search for a lower state of the electrons (11 atoms, 48 k-points, spin-polarised): 6.5 min on 16 vCPUs (Intel Xeon).", "HSE06 single point with a search for the band edges (11 atoms, 48 k-points, spin-polarised): 64 s on 16 vCPUs (Intel Xeon).", "HSE06 single point with a search for the band edges, on a denser k-mesh (11 atoms, 144 k-points, spin-polarised): 3.9 min on 16 vCPUs (Intel Xeon).", "Together these used 3.2 vCPU-hours."]}}